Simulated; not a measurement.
{"material": "amorphous Si₆₈Al₁₈P₁₄ oxide", "family": "silicate glasses and oxynitrides", "design": {"base": "Si", "second": "P", "second_percent": 14, "third": "Al", "third_percent": 18, "fourth": null, "fourth_percent": 0, "nitrogen": 0}, "nominal_atomic_percent": {"Al": 6.04, "O": 66.44, "P": 4.7, "Si": 22.82}, "method": "One cell of this glass, which learned potentials quenched from the melt and DFT then relaxed. One cell's values scatter about the glass's. Springs kept the hot anions from pairing. So fast a quench leaves more disorder than a real glass has, and the composition may really crystallise or unmix. VASP then calculated the cells in r²SCAN+rVV10 at one k-point, without spin. A cell counts as relaxed if no force is over 0.15 eV/Å. A learned potential proposes how the ions follow a strain or a field, and directions in which it slides are pinned. That can leave one cell's modulus a fifth too high. The moduli are Voigt's averages, an upper bound. Neighbours are counted within 1.32 times the cation's usual distance to its three nearest anions, and their means are over the cations. The mean bond length averages each kind of bond's median. The formation energy is from the elements' crystals and molecules, whose runs had their own cutoff and k-meshes, with no correction. The electrons' responses are plain r²SCAN's. The spectrum is of independent electrons on a finer mesh, with the empty bands raised by HSE06's shift. Tauc's line is fitted where α is 30,000 to 200,000 per cm, and no gap is given where it ends well below the cells' lowest transitions. The index is at 633 nm, from ε∞ in a finite field, with that spectrum's dispersion.", "check_against_measurements": {"summary": "Against measurements on dense films and bulk glasses of oxides and oxynitrides, this method's mean error, and its root-mean-square error in a change, were: density 1% low and 5% (45 cases); Young's modulus 18% low and 21% (29 cases); index 1% high and 3% (34 cases); dielectric constant κ 3% low and 37% (76 cases); Tauc gap 13% low and 23% (31 cases, and 1 with no value). Over amorphous materials of all sorts, they were 1% high and 2% for 50 bond lengths, and 1% high and 13% for 53 coordination numbers. No formation energy or thermal conductivity was compared.", "properties": {"density": {"bar": "met", "least_change_taken_as_resolved": "12%"}, "Young's modulus": {"bar": "missed, with an error in a change of 21% (23% among films), against a bar of 11% and 64% for predicting no change", "least_change_taken_as_resolved": "26%"}, "refractive index": {"bar": "missed, with an error in a change of 4.1% among films, against a bar of 3.5% and 19% for predicting no change", "least_change_taken_as_resolved": "7%"}, "dielectric constant κ": {"bar": "missed, with an error in a change of 37% (45% among films), against a bar of 15% and 90% for predicting no change", "least_change_taken_as_resolved": "57%"}, "Tauc gap": {"bar": "missed, with an error in a change of 23%, against a bar of 9% and 39% for predicting no change", "least_change_taken_as_resolved": "26%"}, "mean bond length": {"bar": "missed, with an error in a change of 2.7% among films, against a bar of 2% and 22% for predicting no change", "least_change_taken_as_resolved": "4%"}, "mean coordination number": {"bar": "missed, with an error in a change of 13% (15% among films), against a bar of 10% and 69% for predicting no change", "least_change_taken_as_resolved": "17%"}}}, "atoms_in_the_cell": {"Al": 5, "O": 66, "P": 5, "Si": 23}, "density_g_per_cm3": 2.325, "youngs_modulus_gpa": 79.137, "mean_coordination": 4.03, "mean_bond_length_angstrom": 1.624, "formation_energy_ev_per_atom": -2.899, "bulk_modulus_gpa": 44.504, "shear_modulus_gpa": 32.874, "failures": [], "structure_from_the_learned_potential": {"cubic_cell_side_angstrom": 11.236, "positions_angstrom": {"Al": [[2.726, 3.954, 7.185], [4.27, 6.794, 0.031], [9.358, 9.095, 10.131], [0.793, 2.689, 0.65], [0.946, 6.327, 2.387]], "O": [[0.208, 5.445, 3.689], [4.076, 0.211, 8.716], [8.526, 2.1, 6.998], [10.534, 2.627, 10.935], [0.329, 10.341, 1.493], [2.357, 5.406, 1.899], [3.567, 7.948, 6.031], [9.449, 5.036, 11.073], [9.267, 4.771, 6.641], [1.877, 2.386, 7.146], [4.873, 5.029, 2.856], [8.401, 9.647, 0.251], [5.135, 7.998, 10.378], [7.517, 10.961, 6.992], [9.649, 7.175, 5.464], [4.218, 3.294, 6.696], [2.9, 9.976, 1.343], [6.865, 9.707, 2.569], [8.993, 7.069, 2.913], [0.403, 1.081, 8.773], [3.619, 8.851, 8.486], [10.861, 3.128, 7.635], [7.231, 5.413, 1.902], [6.834, 11.216, 4.624], [9.799, 7.379, 10.303], [6.039, 9.102, 7.899], [5.411, 1.561, 10.739], [5.91, 2.072, 8.291], [8.088, 9.0, 4.606], [1.746, 1.255, 0.865], [9.179, 10.903, 2.4], [10.53, 9.091, 3.692], [0.03, 0.406, 3.779], [11.212, 0.998, 6.32], [7.097, 0.621, 1.179], [2.351, 4.57, 8.778], [8.313, 9.279, 8.717], [8.844, 3.714, 9.038], [6.503, 4.354, 7.293], [6.628, 11.029, 9.328], [10.689, 9.93, 9.428], [1.722, 10.577, 10.411], [5.16, 5.347, 0.309], [3.345, 9.389, 3.776], [1.748, 3.947, 11.059], [5.212, 6.619, 8.201], [7.438, 6.69, 6.823], [5.653, 9.036, 4.717], [0.404, 3.228, 2.213], [8.992, 0.948, 4.907], [3.864, 10.428, 6.27], [9.329, 4.286, 2.819], [1.489, 7.977, 2.501], [5.085, 5.894, 5.728], [2.494, 5.423, 6.314], [2.723, 6.289, 10.535], [10.766, 2.948, 4.628], [3.947, 7.468, 1.776], [7.821, 5.489, 4.562], [0.375, 5.697, 9.865], [6.407, 2.075, 5.759], [7.878, 2.786, 11.163], [11.121, 6.442, 0.98], [1.717, 10.403, 7.842], [3.161, 6.532, 4.065], [5.948, 3.055, 1.56]], "P": [[7.179, 10.104, 8.211], [6.863, 9.805, 4.125], [10.479, 6.168, 10.895], [0.499, 1.889, 7.467], [1.876, 5.094, 10.102]], "Si": [[5.729, 2.951, 6.948], [10.672, 10.474, 2.822], [5.411, 0.935, 9.266], [6.602, 2.005, 0.532], [6.047, 5.882, 7.018], [3.607, 5.971, 2.655], [0.775, 10.723, 9.134], [9.226, 3.444, 10.579], [3.539, 6.372, 5.612], [3.329, 10.294, 7.82], [9.381, 8.065, 4.134], [7.691, 1.067, 5.897], [8.586, 6.014, 5.899], [1.686, 10.914, 0.758], [8.358, 5.546, 3.027], [5.832, 4.668, 1.592], [10.855, 3.987, 3.344], [9.232, 3.425, 7.524], [4.065, 9.228, 5.196], [5.01, 8.111, 8.795], [2.869, 8.731, 2.369], [10.538, 1.371, 4.847], [7.913, 10.515, 1.491]]}}, "structure_relaxed_by_dft": {"cubic_cell_side_angstrom": 11.247, "positions_angstrom": {"Al": [[2.723, 3.965, 7.201], [4.273, 6.805, 0.027], [9.366, 9.102, 10.14], [0.798, 2.698, 0.645], [0.938, 6.333, 2.392]], "O": [[0.203, 5.448, 3.693], [4.078, 0.208, 8.729], [8.531, 2.093, 7.007], [10.554, 2.647, 10.937], [0.335, 10.352, 1.496], [2.351, 5.409, 1.915], [3.596, 7.954, 6.04], [9.457, 5.051, 11.072], [9.275, 4.771, 6.646], [1.874, 2.401, 7.169], [4.875, 5.033, 2.859], [8.408, 9.651, 0.25], [5.142, 8.005, 10.384], [7.521, 10.962, 7.004], [9.662, 7.18, 5.468], [4.219, 3.307, 6.722], [2.901, 9.987, 1.343], [6.87, 9.726, 2.574], [9.001, 7.078, 2.914], [0.407, 1.079, 8.775], [3.62, 8.86, 8.49], [10.863, 3.121, 7.644], [7.229, 5.428, 1.908], [6.85, 11.219, 4.635], [9.826, 7.394, 10.322], [6.046, 9.11, 7.906], [5.424, 1.569, 10.749], [5.918, 2.06, 8.29], [8.094, 9.005, 4.602], [1.744, 1.26, 0.86], [9.19, 10.907, 2.402], [10.543, 9.098, 3.696], [0.032, 0.4, 3.785], [11.235, 1.01, 6.325], [7.115, 0.626, 1.178], [2.338, 4.59, 8.79], [8.319, 9.296, 8.73], [8.85, 3.718, 9.045], [6.511, 4.352, 7.301], [6.633, 11.036, 9.335], [10.696, 9.945, 9.442], [1.722, 10.585, 10.421], [5.156, 5.354, 0.313], [3.345, 9.391, 3.779], [1.754, 3.957, 11.073], [5.214, 6.623, 8.205], [7.448, 6.693, 6.831], [5.661, 9.051, 4.709], [0.395, 3.242, 2.201], [9.009, 0.934, 4.924], [3.874, 10.438, 6.275], [9.334, 4.297, 2.812], [1.492, 7.979, 2.496], [5.098, 5.896, 5.729], [2.501, 5.432, 6.322], [2.72, 6.293, 10.555], [10.764, 2.948, 4.619], [3.947, 7.472, 1.774], [7.833, 5.494, 4.567], [0.373, 5.699, 9.891], [6.414, 2.078, 5.762], [7.892, 2.794, 11.178], [11.129, 6.434, 0.986], [1.719, 10.412, 7.847], [3.176, 6.545, 4.072], [5.963, 3.064, 1.564]], "P": [[7.183, 10.112, 8.222], [6.874, 9.815, 4.128], [10.489, 6.178, 10.913], [0.5, 1.894, 7.477], [1.874, 5.102, 10.117]], "Si": [[5.732, 2.95, 6.954], [10.685, 10.48, 2.826], [5.416, 0.933, 9.277], [6.614, 2.011, 0.535], [6.055, 5.882, 7.025], [3.608, 5.975, 2.662], [0.777, 10.729, 9.14], [9.236, 3.454, 10.586], [3.55, 6.379, 5.62], [3.333, 10.306, 7.824], [9.393, 8.073, 4.14], [7.695, 1.055, 5.901], [8.598, 6.019, 5.906], [1.689, 10.927, 0.756], [8.361, 5.557, 3.028], [5.835, 4.676, 1.595], [10.857, 3.99, 3.34], [9.232, 3.423, 7.529], [4.075, 9.237, 5.198], [5.012, 8.117, 8.798], [2.872, 8.738, 2.368], [10.551, 1.369, 4.85], [7.921, 10.526, 1.49]]}}, "run_times": ["melt and quench on the learned potential PET-MAD-S 1.6 (with VASP's single points, to correct its pressure), 6 runs (98 to 104 atoms): 2,815 to 5,354 s each on 4 vCPUs (AMD EPYC, Intel Xeon).", "r²SCAN+rVV10 relaxation in VASP, 6 runs (98 to 104 atoms): 199 to 498 s each on 16 vCPUs (AMD EPYC, Intel Xeon).", "r²SCAN response to a field in VASP, 4 runs (98 to 104 atoms): 807 to 1,874 s each on 16 vCPUs (AMD EPYC, Intel Xeon).", "r²SCAN response to a field in VASP (again, by damped steps, as the Born charges had missed their sum rule), 4 runs (98 to 104 atoms): 1,367 to 2,375 s each on 16 vCPUs (AMD EPYC).", "r²SCAN+rVV10 force constants in VASP, 4 runs (98 to 104 atoms): 586 to 786 s each on 16 vCPUs (AMD EPYC).", "r²SCAN+rVV10 elastic constants in VASP, 6 runs (98 to 104 atoms): 750 to 1,299 s each on 16 vCPUs (AMD EPYC, Intel Xeon).", "HSE06 levels in VASP, 4 runs (98 to 104 atoms): 154 to 225 s each on 16 vCPUs (AMD EPYC, Intel Xeon).", "r²SCAN optical spectrum in VASP, 4 runs (98 to 104 atoms): 403 to 914 s each on 16 vCPUs (AMD EPYC, Intel Xeon)."]}